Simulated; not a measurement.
{"formula": "CrIrPd2", "space_group": "P4/mmm", "property": "optical response and colour of a metal", "method": {"name": "r²SCAN", "program": "dft", "known_error": "In our tests on 21 metals, its reflectance near 633 nm missed the measured one by 4 percentage points in the median, but by 19 to 28 in copper, TiN and AuAl₂, and in an earlier test by 38 in VN."}, "notes": ["The spectrum is that of independent particles, without local fields or spin–orbit coupling. The free electrons' damping isn't calculated, but taken as 0.1 eV. The transitions between bands are smeared by 0.1 eV, and their lifetimes, which would smooth peaks and dips, are left out.", "A reflectance is a flat surface's at normal incidence, and the colour is that of its mirror reflection in daylight. They and ε are means over polarisations. The film is free-standing and has that mean ε, and the sunlight is AM1.5G. The sphere is far smaller than the wavelength, and a value for a range is a mean over photon energy.", "These are the figures of the magnetic order that is given, and can change much with that order. The plasma energy and colour can be far off if the moments are false.", "The lowest plasmon is taken as the first energy at which ε₁ rises through zero with an ε₂ under 2, or under 5 if that zero is sharp. The strongest peak of energy loss can lie far higher. Over 8 eV ε₁ often grazes zero, so the plasmon can be many eV wide, and another zero could have counted. Its energy hasn't been tested against measurement.", "The remaining notes are on the crystal's structure and ground state.", "r²SCAN puts the magnetic metals Cr, Fe and Co too low in energy beside many of their compounds, so one that has been made can seem unstable, most of all where that element is among its competing phases.", "r²SCAN can give a metal moments that are too large, or that the real one lacks, and can choose the wrong order."], "structure": {"cell": {"a": 3.848, "c": 3.887}, "sites": [["Cr", "1a", 0, 0, 0], ["Ir", "1c", 0.5, 0.5, 0], ["Pd", "2e", 0, 0.5, 0.5]], "relaxed_in": "r²SCAN", "starting_structure": "a guess, made by putting other elements into a known structure and scaling its cell"}, "values": {"unscreened_plasma_energy_of_free_electrons_eV": 5.58, "least_unscreened_plasma_energy_over_polarisations_eV": 5.44, "polarisation_of_plasmon_and_onset": "none, as they are those of the mean ε", "lowest_plasmon_eV": 21.77, "interband_onset_eV": null, "reflectance_percent": {"450 nm": 62, "550 nm": 64, "633 nm": 72, "650 nm": 73}, "permittivity_at_633_nm": {"ε1": -16, "ε2": 19}, "interband_ε2": {"0.5 eV": 135, "0.75 eV": 79, "1 eV": 53, "1.25 eV": 38, "1.5 eV": 29, "2 eV": 18, "3 eV": 14, "5 eV": 6.9}, "plasmonic_quality_−ε1/ε2_at_633_nm": 0.84, "colour_CIELAB": {"L*": 85, "a*": 3, "b*": 3, "C*": 4}, "sunlight_absorbed_by_an_opaque_piece_percent": 26, "daylight_through_a_10_nm_film_percent": 21, "width_of_hyperbolic_range_eV": 0.0, "absorption_of_a_small_sphere_in_water_um2_per_um3": {"400 to 700 nm": 14, "700 to 1350 nm": 2.7}, "mean_interband_ε2_from_800_to_2500_nm": 60}, "ground_state": {"method": "r²SCAN", "program": "dft", "energy_above_hull_meV_per_atom": 152, "magnetic_order": "antiferromagnetic"}, "notes_on_the_results": {"notes": ["The free electrons' plasma energy is 5.58 eV (5.4 across c and 5.8 along c). The mean ε₁ first rises through zero at 8.62 eV, but with an ε₂ of 2.0 that is too damped to count as a plasmon. With such a loss a zero counts only if its width is under a fifth of its energy, and this one's width is 4.09 eV. The lowest zero that is sharp, or has little loss, is the plasmon at 21.77 eV.", "The mean ε₂ of the transitions between bands is already over 1 at 0.3 eV, the lowest energy that is looked at, so no onset is given. A clear window, in which it stays under 1 just above the plasmon, is looked for only where the plasmon lies under 5 eV.", "At 633 nm, depending on the polarisation, it reflects 70% across c and 75% along c, a contrast of 5 points.", "The absorption of a small sphere of it in water has no strong, clear peak between 0.5 and 5 eV, but rises to 76 μm² per μm³ by 5 eV. The sphere's plasmon needs ε₁ near −3.5 and a small ε₂."]}, "run_times": {"this_property": ["r²SCAN single point with independent-particle optics (8 atoms, 9×9×9 k-mesh, 146 bands, k·p interpolation between the k-points, spin-polarised): 3.1 min on 4 vCPUs (AMD EPYC)."]}}